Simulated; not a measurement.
{"formula": "GaUI6", "space_group": "C2/m", "property": "effective masses", "method": {"name": "r²SCAN+rVV10 without spin–orbit coupling or phonons, as the bare bands' conductivity masses, averaged over each edge's carriers at 300 K", "program": "The DFT code and BoltzTraP2 26.3.1", "known_error": "We have no test on magnets or on f bands, whose masses depend strongly on the functional."}, "notes": ["A carrier's mass is the harmonic mean over directions.", "The distance to the next band is the least at one k-point, among the states within 0.1 eV of the edge.", "The masses are averaged over magnetic domains.", "The moments are held in their order, which a real crystal may have lost at 300 K. Another order, even of nearly the same energy, can halve or double a heavy mass.", "In reality an actinide's 5f bands are much changed by spin–orbit coupling and by correlation, which are left out, so the figures for any edge that is made of them are only a rough guide.", "The remaining notes are on the crystal's structure and ground state.", "A partly filled 5f shell has several states in r²SCAN, and a calculation can end in one that is up to 0.1 eV per atom above the lowest, with another gap and another ranking of the magnetic orders.", "The ground state's moments on uranium are the spins alone, without the orbital moments that spin–orbit coupling brings. The real moments on uranium, and their order, may be quite different, or they may vanish.", "r²SCAN puts the filled 5f levels of uranium too high and the empty ones too low, so the real gap may be much wider than r²SCAN's, as it was by 1.5 to 2 eV in our tests of three dioxides.", "r²SCAN+rVV10 can choose the wrong magnetic order, or give one to a crystal that really has none."], "values": {"electron_mass_mₑ": 1.9, "electron_masses_by_direction_mₑ": {"along c": 0.73, "along b": 9.1, "normal to the bc plane": 10}, "electron_mass_within_layers_mₑ": 1.4, "electron_density_of_states_mass_mₑ": 3.4, "effective_density_of_conduction_states_at_300_K_per_cm3": 1.5e+20, "distance_to_the_next_conduction_band_of_its_spin_eV": 0.16, "hole_mass_mₑ": 2.3, "hole_masses_by_direction_mₑ": {"at 4° from a": 1.5, "at 4° from the normal to the ab plane": 2.0, "along b": 7.8}, "hole_mass_within_layers_mₑ": 1.7, "hole_density_of_states_mass_mₑ": 3.0, "effective_density_of_valence_states_at_300_K_per_cm3": 1.3e+20, "distance_to_the_next_valence_band_of_its_spin_eV": 0.13}, "structure": {"cell": {"a": 7.44, "b": 12.468, "c": 7.414, "beta": 107.44}, "sites": [["Ga", "2a", 0, 0, 0], ["U", "2d", 0, 0.5, 0.5], ["I", "4i", 0.2507, 0, 0.7417], ["I", "8j", 0.2449, 0.3381, 0.7513]], "relaxed_in": "r²SCAN+rVV10", "starting_structure": "a calculated one from the Alexandria database"}, "ground_state": {"method": "r²SCAN+rVV10", "program": "dft", "energy_above_hull_meV_per_atom": 132, "magnetic_order": "antiferromagnetic"}, "notes_on_the_results": {"notes": ["The magnetic cell is twice as large as the crystal's primitive cell. That folds the bands, so the next band can be the same one, brought from another wavevector."]}, "run_times": {"this_property": ["r²SCAN+rVV10 single point with band energies, 6 runs (16 atoms, 90 k-points, spin-polarised): from 1.7 min (bands at 40 k-points) to 4.2 min (bands at 320 k-points) on 16 vCPUs (Intel Xeon), summing to 19 min.", "BoltzTraP2, band interpolation and Boltzmann transport (16 atoms, 8 bands, 604 irreducible k-points): 18 s on 4 vCPUs (AMD EPYC).", "Together these used 5.1 vCPU-hours."]}}